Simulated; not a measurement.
{"formula": "Ba8SrB6N12", "space_group": "Pm-3m", "property": "infrared spectrum", "method": {"name": "r²SCAN, from the harmonic vibrations at Γ and the Born charges", "program": "dft", "known_error": "In our tests of r²SCAN on 200 measured infrared and Raman lines of 41 crystals, half of the frequencies were within 1.6% and nine in ten within 7%, soft ones worst, but no intensity was compared with a measurement."}, "notes": ["Only a few kinds of bond are examined in naming a mode's motion, so it may also stretch others.", "The lines are at their harmonic, transverse frequencies, and a negative one is imaginary. Stability away from Γ wasn't calculated. Intensities are areas, averaged over directions and for a mole of the formula as it's written. A relative one has the largest as 100, and is null where symmetry forbids the line. Only the main shares of the kinetic energy are given.", "The remaining notes are on the crystal's structure and ground state.", "The gap in r²SCAN is typically 20 to 30% too narrow, by our tests."], "caution": "Some of these results are doubtful; see the notes after them.", "values": {"infrared_active_lines": 10, "strongest_line_cm-1": 1644, "its_intensity_km_per_mol": 10929, "total_intensity_km_per_mol": 24444, "highest_polar_longitudinal_frequency_cm-1": 1726, "lines": [{"frequency_cm-1": -14, "symmetry": "T1g", "relative_intensity": null, "raman_active": false, "kinetic_energy": "Ba 90%"}, {"frequency_cm-1": 47, "symmetry": "Eu", "relative_intensity": null, "raman_active": false, "kinetic_energy": "Ba 100%"}, {"frequency_cm-1": 60, "symmetry": "A2u", "relative_intensity": null, "raman_active": false, "kinetic_energy": "Ba 100%"}, {"frequency_cm-1": 63, "symmetry": "T2g", "relative_intensity": null, "raman_active": true, "kinetic_energy": "Ba 100%"}, {"frequency_cm-1": 93, "symmetry": "T1u", "relative_intensity": 1, "raman_active": false, "kinetic_energy": "Ba 57%, Sr 35%"}, {"frequency_cm-1": 93, "symmetry": "T2u", "relative_intensity": null, "raman_active": false, "kinetic_energy": "Ba 92%"}, {"frequency_cm-1": 99, "symmetry": "T2g", "relative_intensity": null, "raman_active": true, "kinetic_energy": "Ba 98%"}, {"frequency_cm-1": 129, "symmetry": "T1u", "relative_intensity": 18, "raman_active": false, "kinetic_energy": "Ba 51%, N 22%, Sr 19%"}, {"frequency_cm-1": 138, "symmetry": "Eg", "relative_intensity": null, "raman_active": true, "kinetic_energy": "Ba 100%"}, {"frequency_cm-1": 152, "symmetry": "T1g", "relative_intensity": null, "raman_active": false, "kinetic_energy": "N 92%", "motion": "turns BN₂ groups"}, {"frequency_cm-1": 155, "symmetry": "A1g", "relative_intensity": null, "raman_active": true, "kinetic_energy": "Ba 100%"}, {"frequency_cm-1": 167, "symmetry": "T2u", "relative_intensity": null, "raman_active": false, "kinetic_energy": "N 72%, B 25%", "motion": "shifts BN₂ groups"}, {"frequency_cm-1": 167, "symmetry": "T1u", "relative_intensity": 44, "raman_active": false, "kinetic_energy": "N 54%, Sr 22%, B 18%", "motion": "shifts BN₂ groups"}, {"frequency_cm-1": 170, "symmetry": "T1u", "relative_intensity": 18, "raman_active": false, "kinetic_energy": "N 65%, B 24%", "motion": "shifts BN₂ groups"}, {"frequency_cm-1": 183, "symmetry": "T2g", "relative_intensity": null, "raman_active": true, "kinetic_energy": "N 99%", "motion": "turns BN₂ groups"}, {"frequency_cm-1": 206, "symmetry": "T1u", "relative_intensity": 1, "raman_active": false, "kinetic_energy": "N 63%, B 23%", "motion": "shifts BN₂ groups"}, {"frequency_cm-1": 219, "symmetry": "T1g", "relative_intensity": null, "raman_active": false, "kinetic_energy": "N 98%", "motion": "turns BN₂ groups"}, {"frequency_cm-1": 221, "symmetry": "T2u", "relative_intensity": null, "raman_active": false, "kinetic_energy": "N 70%, B 25%", "motion": "shifts BN₂ groups"}, {"frequency_cm-1": 294, "symmetry": "T1u", "relative_intensity": 4, "raman_active": false, "kinetic_energy": "N 67%, B 32%", "motion": "shifts BN₂ groups"}, {"frequency_cm-1": 307, "symmetry": "T2g", "relative_intensity": null, "raman_active": true, "kinetic_energy": "N 99%", "motion": "turns BN₂ groups"}, {"frequency_cm-1": 599, "symmetry": "T2u", "relative_intensity": null, "raman_active": false, "kinetic_energy": "B 75%, N 25%", "motion": "bends BN₂ groups"}, {"frequency_cm-1": 599, "symmetry": "T1u", "relative_intensity": 5, "raman_active": false, "kinetic_energy": "B 75%, N 25%", "motion": "bends BN₂ groups"}, {"frequency_cm-1": 603, "symmetry": "T2u", "relative_intensity": null, "raman_active": false, "kinetic_energy": "B 73%, N 27%", "motion": "bends BN₂ groups"}, {"frequency_cm-1": 608, "symmetry": "T1u", "relative_intensity": 0, "raman_active": false, "kinetic_energy": "B 68%, N 32%", "motion": "bends BN₂ groups"}, {"frequency_cm-1": 1040, "symmetry": "Eg", "relative_intensity": null, "raman_active": true, "kinetic_energy": "N 100%", "motion": "stretches B–N symmetrically"}, {"frequency_cm-1": 1047, "symmetry": "A1g", "relative_intensity": null, "raman_active": true, "kinetic_energy": "N 100%", "motion": "stretches B–N symmetrically"}, {"frequency_cm-1": 1049, "symmetry": "Eg", "relative_intensity": null, "raman_active": true, "kinetic_energy": "N 100%", "motion": "stretches B–N symmetrically"}, {"frequency_cm-1": 1052, "symmetry": "A1g", "relative_intensity": null, "raman_active": true, "kinetic_energy": "N 100%", "motion": "stretches B–N symmetrically"}, {"frequency_cm-1": 1644, "symmetry": "T1u", "relative_intensity": 100, "raman_active": false, "kinetic_energy": "B 73%, N 27%", "motion": "stretches B–N antisymmetrically"}, {"frequency_cm-1": 1714, "symmetry": "T1u", "relative_intensity": 30, "raman_active": false, "kinetic_energy": "B 72%, N 28%", "motion": "stretches B–N antisymmetrically"}]}, "structure": {"cell": {"a": 7.973}, "sites": [["Ba", "8g", 0.2619, 0.2619, 0.2619], ["Sr", "1a", 0, 0, 0], ["B", "3c", 0, 0.5, 0.5], ["B", "3d", 0.5, 0, 0], ["N", "6e", 0.3306, 0, 0], ["N", "6f", 0.1681, 0.5, 0.5]], "relaxed_in": "r²SCAN", "starting_structure": "a calculated one from the Materials Project"}, "ground_state": {"method": "r²SCAN", "program": "dft", "energy_above_hull_meV_per_atom": 0, "magnetic_order": "none"}, "notes_on_the_results": {"notes": ["By symmetry, the optical modes are 3A1g + 3Eg + 4T2g, seen in Raman spectra alone; 10T1u, seen in infrared spectra alone; and A2u + Eu + 3T1g + 5T2u, seen in neither.", "The Born charges, as means over directions and each element's atoms, are 2.69 for Ba, 3.01 for Sr, 0.79 for B and −2.44 for N. A line's dipole needn't follow from the mean Born charges, since their principal values run from −0.53 to 3.52 for B and from −3.76 to −1.85 for N. A flat surface's strongest phonon polariton, at which the permittivity is −1, lies at 1663 cm⁻¹.", "The lowest vibration at Γ, at 14i cm⁻¹, is too near zero to tell whether the crystal would distort."]}, "run_times": {"this_property": ["r²SCAN DFPT Γ-point phonons, permittivity and Born charges with their ground state (27 atoms, 32 k-points, further k-points of its own for the field's response): 51 s on 16 vCPUs (AMD EPYC)."]}}